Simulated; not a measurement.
{"formula": "Tl3LaSb2Te6", "space_group": "C2/m", "property": "electric field gradients and quadrupole couplings", "method": {"name": "r²SCAN+rVV10", "program": "our DFT code", "known_error": "In our tests on 74 crystals, 83 quadrupole couplings of various elements lay typically 10% from the measured ones, and within 25% four times in five, though small ones can be far off."}, "notes": ["The gradients are for atoms at rest. Vzz is the tensor's principal value of largest size. A coupling is the size of eQVzz/h, for the isotope's tabulated quadrupole moment Q (Stone, IAEA, INDC(NDS)-0833, 2021). A site's number counts its element's sites in the structure's order.", "Spin–orbit coupling is left out, which can move the gradients at and beside Tl, Sb and Te. In our tests it moved some heavy elements' by next to nothing, and Bi's in Bi₂Se₃ by over half.", "We haven't compared a gradient at Tl1 and Tl2 with measurement, so the known error doesn't cover it.", "The remaining notes are on the crystal's structure and ground state.", "Without spin–orbit coupling, a narrow gap in r²SCAN+rVV10 of a compound of Sb, Te, Hg or Tl can be too wide as well as too narrow.", "With spin–orbit coupling a gap in r²SCAN+rVV10 is usually too narrow, so it needn't be nearer the real one than the gap without."], "structure": {"cell": {"a": 7.837, "b": 13.518, "c": 8.293, "beta": 108.22}, "sites": [["Tl", "2a", 0, 0, 0], ["Tl", "4g", 0, 0.3392, 0], ["La", "2d", 0, 0.5, 0.5], ["Sb", "4h", 0, 0.1668, 0.5], ["Te", "4i", 0.2254, 0, 0.7165], ["Te", "8j", 0.248, 0.3271, 0.7232]], "relaxed_in": "r²SCAN+rVV10", "starting_structure": "a calculated one from the Alexandria database"}, "values": {"sites": {"Tl1": {"Vzz_1e21_V_per_m2": -5.77, "asymmetry": 0.1}, "Tl2": {"Vzz_1e21_V_per_m2": -4.32, "asymmetry": 0.39}, "La": {"Vzz_1e21_V_per_m2": 3.31, "asymmetry": 0.54, "isotope": "139La", "quadrupole_coupling_size_MHz": 16.5, "highest_NQR_line_MHz": 3.43}, "Sb": {"Vzz_1e21_V_per_m2": -3.01, "asymmetry": 0.28, "Vzz_axis": "at 54° to its shortest bond (to Te)", "isotope": "121Sb", "quadrupole_coupling_size_MHz": 39.6, "highest_NQR_line_MHz": 11.7}, "Te1": {"Vzz_1e21_V_per_m2": -27.9, "asymmetry": 0.16}, "Te2": {"Vzz_1e21_V_per_m2": -26.6, "asymmetry": 0.08}}}, "ground_state": {"method": "r²SCAN+rVV10", "program": "our DFT code", "energy_above_hull_meV_per_atom": 19, "magnetic_order": "none"}, "repeats": [{"of": "a calculation of field gradients", "report": ["Electric field gradients at Sb, by VASP in r²SCAN+rVV10, for the crystal at rest. Vzz is the tensor's principal value of largest size, in 10²¹ V/m², and η its asymmetry. C_Q is the size of eQVzz/h, for ¹²¹Sb, which has spin 5/2 and Q = −543 mb. Every atom is held where it was in our DFT code's calculation of the field gradients.", "Sb: Vzz = −2.98 at 54° to its shortest bond (to Te) and η = 0.30, so ¹²¹Sb has C_Q = 39.1 MHz and its highest NQR line at 11.5 MHz.", "Vzz at other sites: Tl1 −4.49, Tl2 −3.45, La +3.12, Te1 −27.5, Te2 −26.2.", "Spin–orbit coupling is left out, which can move the gradients at and beside Tl, Sb and Te.", "In our tests in r²SCAN, gradients of over 10²¹ V/m² differed between the two codes by 2.5% in the median, and by 14% or more at one site in ten.", "The number of sites follows from the structure, which the repeat holds, so it isn't checked."]}], "notes_on_the_results": {"notes": ["By Löwdin's projections, Sb's p orbital along the axis of Vzz holds 0.89 electrons, and the two across it 0.87 each on average. These counts move charge from anions to cations, so they compare only between sites with like neighbours, and to about 0.03 electron. In our tests an imbalance of under 0.2 electron followed the gradient poorly."]}, "run_times": {"this_property": ["Our DFT code, r²SCAN+rVV10 single point with electric field gradients (12 atoms, 100 k-points): 13 s on 16 vCPUs (Intel Xeon).", "Our DFT code, r²SCAN+rVV10 single point (12 atoms, 100 k-points): 18 s on 16 vCPUs (Intel Xeon).", "Together these used 8.3 vCPU-minutes."]}}